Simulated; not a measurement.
{"material": "amorphous SiO₂/largely crystalline HfO₂ with an oxide layer of 75% Rb and 25% Y", "family": "dipole layers between amorphous silica and largely crystalline hafnia", "design": {"dopant": "Rb", "codopant": "Y", "share": 25}, "added_cations_1e14_per_cm2": {"Rb": 5.44, "Y": 1.81}, "method": "Learned potentials made this structure. NEP89 quenched the two films, and PET-MAD relaxed them, and then, with every mass set to 25 u, melted the middle of the stack at 5000 K, held it at 3200 K for 4.5 ps, cooled it to 1400 K in 9 ps and then to 100 K, and relaxed it. r²SCAN at 500 eV (PAW, Γ point, dipole correction) then relaxed it for up to 12 steps, towards 0.12 eV/Å. Atoms tagged 0 stayed where the potentials put them, and those tagged 2 moved as one body. The undoped stacks' and crystalline oxides' values were calculated beforehand in the DFT code, with the same PAW files. A threshold shift is the vacuum step of a blank, which is the same stack with a layer of HfO₂, less this stack's.", "check_against_measurements": "This method missed its check: for six elements, differences between mean shifts were 0.32 V off, where 0.25 was allowed and predicting no change gives 0.44. That supports a large change's direction, and not its size. The other quantities are unchecked. No measured shift was compared for Rb. Measured with Y alone, in other stacks: −0.14 V for 0.1 nm of its oxide, and −0.22 V for 0.7 nm (Zheng et al., IEEE Transactions on Electron Devices, 2022).", "limits": "There is no silicon channel, gate metal or fixed charge, and the layer was put at the interface by hand. The potentials have no explicit long-range electrostatics. PET-MAD's energies favour large dipoles more than r²SCAN's do, so it probably exaggerates differences between layers. The slab's free faces can set its gap. The melt's height is fixed by an assumed volume for each oxide, which the added thickness mostly repeats.", "note": "This is one small glass. Its step scatters from glass to glass by 0.6 to 1.2 V, depending on the layer, so only the mean of many is a prediction. A state's shares are as the DFT code divides it among the atoms, and another division would give other shares.", "zero_of_the_shifts": "The blank only adds HfO₂ to HfO₂, which should shift nothing, yet its vacuum step lies 0.26 ± 0.05 V from that of the stack with no layer, for an unknown cause. So the zero of these shifts is unsure by about that much, and those from the blank were mostly more negative than the measured ones.", "threshold_shift_of_all_cells_V": {"mean": -1.668, "standard_error": 0.107, "cells": 122, "mean_from_the_stack_with_no_layer": -1.406}, "r2SCAN": {"vacuum_step_hafnia_less_silica_eV": 1.296, "slab_gap_eV": 2.969, "highest_filled_state_shares": {"Si": 0.0, "O": 0.95, "Hf": 0.04, "Y": 0.01, "Rb": 0.01}, "lowest_empty_state_shares": {"Si": 0.21, "O": 0.72, "Hf": 0.0, "Y": 0.03, "Rb": 0.04}, "threshold_shift_V": -3.698, "largest_force_left_eV_per_angstrom": 0.12, "dopants": {"Rb": {"effective_coordination_number": 5.15, "oxygen_bond_angstrom": 2.859, "share_of_its_oxygens_on_Si": 0.71, "share_of_its_oxygens_on_Hf": 0.36}, "Y": {"effective_coordination_number": 4.15, "oxygen_bond_angstrom": 2.164, "share_of_its_oxygens_on_Si": 0.6, "share_of_its_oxygens_on_Hf": 0.4}}, "Si_O_Si_bridges": 43, "oxygens_on_one_Si": 10, "O_O_bonds": 0}, "structure_from_the_learned_potentials": {"cell_angstrom": [10.5, 10.5, 29.0], "elements": "Si O O O O O Si Si Si O O Si O O O O Si O Si O O Si Si O O O Si O O Si O O Si Si O Si O Si O O Si Si Si O O O O O Si O O O O O O O O O Si O O O Si O Si O Si O O O Si O Hf Hf Hf O O O O O O O O O O O O Hf Hf Hf O O Hf Hf Hf O Hf Hf O Hf Hf O O O O O Hf O O O Hf Hf O Hf O O O Hf O Hf O O O O O O O O Hf O O O O O O Hf Hf Hf O Hf O O O O Y O O Rb O Rb O Rb O Y Rb Rb O Rb", "tags": "11100010111010010101100000010100011110001100100101010010101101101001010122221122211221111112112221212121112211112111221221111222221221212221112211111111111111", "positions_angstrom": [[9.312, 5.2, 11.267], [8.93, 5.057, 9.681], [5.906, 8.741, 9.81], [1.648, 9.165, 5.467], [3.771, 7.743, 5.089], [7.476, 1.032, 5.73], [3.487, 3.2, 12.432], [8.667, 5.42, 8.143], [4.22, 10.199, 16.25], [3.409, 2.031, 13.444], [6.882, 2.814, 10.432], [5.131, 8.196, 5.876], [8.544, 7.728, 14.223], [7.151, 5.95, 8.023], [3.136, 3.356, 7.032], [5.72, 0.33, 16.402], [9.757, 3.975, 6.12], [8.491, 0.788, 12.34], [4.71, 3.02, 7.004], [4.256, 2.955, 11.012], [1.798, 4.308, 9.255], [0.182, 9.459, 6.083], [2.316, 7.725, 5.785], [6.136, 0.165, 7.752], [9.752, 8.157, 5.745], [8.655, 4.036, 7.309], [6.038, 0.501, 6.192], [4.268, 9.072, 12.038], [9.465, 2.635, 5.315], [1.73, 4.772, 10.827], [4.958, 1.707, 6.066], [1.26, 6.576, 5.366], [10.224, 6.617, 5.93], [4.836, 8.122, 10.85], [1.939, 3.526, 11.842], [5.42, 2.38, 10.07], [4.202, 9.22, 14.911], [5.891, 5.716, 7.034], [1.317, 1.88, 8.334], [0.708, 3.971, 6.838], [6.25, 10.249, 9.331], [3.961, 6.046, 12.394], [0.189, 0.71, 8.492], [9.818, 6.382, 7.502], [9.393, 8.814, 11.779], [0.458, 9.828, 7.659], [9.933, 0.17, 5.367], [7.744, 10.409, 10.028], [9.016, 1.282, 6.083], [2.866, 5.84, 11.203], [6.062, 6.858, 5.86], [10.424, 0.585, 10.036], [9.345, 1.273, 7.704], [4.539, 5.926, 7.926], [3.606, 7.821, 9.732], [2.402, 7.455, 7.395], [8.43, 6.358, 11.955], [9.585, 5.311, 5.192], [3.462, 8.766, 13.499], [3.496, 7.092, 13.534], [4.741, 8.423, 7.447], [4.171, 4.585, 13.058], [8.167, 9.927, 11.593], [5.104, 2.772, 8.548], [8.366, 7.819, 12.667], [5.697, 9.625, 5.369], [1.774, 3.389, 7.903], [0.388, 5.629, 11.139], [5.662, 4.224, 6.434], [2.94, 0.71, 16.297], [3.788, 7.325, 8.202], [7.096, 8.834, 12.243], [4.385, 4.402, 23.471], [7.885, 9.654, 23.49], [6.134, 1.737, 22.375], [7.885, 0.622, 22.097], [2.647, 7.238, 20.3], [7.955, 1.946, 18.209], [6.136, 8.36, 23.859], [4.386, 3.148, 21.887], [7.888, 8.403, 21.904], [9.469, 6.566, 16.579], [4.433, 1.763, 18.346], [6.132, 5.549, 23.904], [6.131, 0.303, 23.911], [4.257, 4.597, 18.149], [6.203, 1.954, 20.185], [2.646, 5.86, 18.75], [4.345, 8.542, 19.708], [6.098, 5.922, 18.405], [6.085, 7.27, 20.248], [4.385, 0.621, 22.089], [9.693, 5.963, 18.463], [0.878, 3.346, 19.744], [4.384, 9.656, 23.486], [0.884, 0.622, 22.09], [0.884, 4.403, 23.477], [7.893, 3.407, 19.728], [4.387, 8.401, 21.903], [6.286, 0.766, 18.353], [7.883, 4.401, 23.475], [0.963, 4.735, 18.193], [2.634, 0.306, 23.907], [7.939, 4.732, 18.167], [9.611, 9.776, 20.096], [2.642, 4.464, 20.158], [2.636, 6.991, 22.384], [9.631, 3.11, 23.85], [9.638, 1.952, 20.235], [0.81, 1.942, 18.214], [4.405, 3.268, 19.749], [0.888, 8.609, 19.766], [9.638, 8.362, 23.86], [7.854, 8.639, 19.812], [9.662, 4.456, 19.997], [9.662, 7.253, 20.181], [7.885, 5.877, 22.091], [9.634, 1.74, 22.379], [2.647, 9.758, 19.916], [9.636, 6.993, 22.385], [2.636, 5.55, 23.904], [0.77, 9.95, 18.136], [6.059, 9.754, 19.664], [7.795, 7.253, 18.434], [2.59, 1.955, 20.152], [2.636, 3.11, 23.842], [0.88, 3.149, 21.893], [9.636, 0.305, 23.911], [2.635, 1.739, 22.373], [7.884, 3.15, 21.89], [4.312, 7.076, 18.355], [9.634, 5.55, 23.905], [0.886, 5.874, 22.091], [1.052, 7.215, 18.338], [0.885, 8.4, 21.903], [9.651, 0.666, 18.655], [0.885, 9.656, 23.486], [6.135, 6.992, 22.383], [6.133, 3.108, 23.844], [2.527, 0.679, 18.415], [6.111, 4.453, 19.916], [6.35, 6.319, 16.449], [4.386, 5.875, 22.086], [2.635, 8.362, 23.857], [8.82, 2.126, 10.731], [2.015, 9.349, 13.364], [3.976, 9.572, 17.777], [4.453, 3.175, 15.758], [9.235, 3.808, 12.011], [0.976, 1.141, 14.381], [5.211, 6.7, 11.555], [8.236, 4.62, 15.076], [8.063, 9.881, 17.999], [7.786, 7.853, 16.305], [1.096, 7.974, 15.684], [2.519, 0.533, 11.145], [5.228, 0.736, 10.108], [0.797, 8.137, 10.034]]}, "structure_after_r2SCAN": {"cell_angstrom": [10.5, 10.5, 29.0], "elements": "Si O O O O O Si Si Si O O Si O O O O Si O Si O O Si Si O O O Si O O Si O O Si Si O Si O Si O O Si Si Si O O O O O Si O O O O O O O O O Si O O O Si O Si O Si O O O Si O Hf Hf Hf O O O O O O O O O O O O Hf Hf Hf O O Hf Hf Hf O Hf Hf O Hf Hf O O O O O Hf O O O Hf Hf O Hf O O O Hf O Hf O O O O O O O O Hf O O O O O O Hf Hf Hf O Hf O O O O Y O O Rb O Rb O Rb O Y Rb Rb O Rb", "tags": "11100010111010010101100000010100011110001100100101010010101101101001010122221122211221111112112221212121112211112111221221111222221221212221112211111111111111", "positions_angstrom": [[9.366, 5.205, 11.255], [8.982, 5.055, 9.662], [5.965, 8.657, 9.754], [1.648, 9.165, 5.467], [3.771, 7.743, 5.089], [7.476, 1.032, 5.73], [3.443, 3.073, 12.398], [8.667, 5.42, 8.143], [4.661, 9.558, 16.085], [3.353, 1.918, 13.423], [6.796, 2.754, 10.484], [5.131, 8.196, 5.876], [8.85, 7.673, 14.173], [7.151, 5.95, 8.023], [3.136, 3.356, 7.032], [6.1, -0.197, 16.129], [9.757, 3.975, 6.12], [8.434, 0.797, 12.33], [4.71, 3.02, 7.004], [4.099, 2.748, 10.933], [1.726, 4.283, 9.239], [0.182, 9.459, 6.083], [2.316, 7.725, 5.785], [6.136, 0.165, 7.752], [9.752, 8.157, 5.745], [8.655, 4.036, 7.309], [6.038, 0.501, 6.192], [4.358, 8.935, 11.995], [9.465, 2.635, 5.315], [1.744, 4.702, 10.817], [4.958, 1.707, 6.066], [1.26, 6.576, 5.366], [10.224, 6.617, 5.93], [4.902, 8.023, 10.795], [1.901, 3.49, 11.867], [5.357, 2.284, 10.061], [4.59, 8.664, 14.715], [5.891, 5.716, 7.034], [1.317, 1.88, 8.334], [0.708, 3.971, 6.838], [6.268, 10.189, 9.319], [4.071, 5.85, 12.22], [0.189, 0.71, 8.492], [9.818, 6.382, 7.502], [9.488, 8.874, 11.746], [0.458, 9.828, 7.659], [9.933, 0.17, 5.367], [7.749, 10.368, 10.023], [9.016, 1.282, 6.083], [3.001, 5.66, 11.004], [6.062, 6.858, 5.86], [10.399, 0.588, 10.028], [9.345, 1.273, 7.704], [4.539, 5.926, 7.926], [3.614, 7.811, 9.722], [2.402, 7.455, 7.395], [8.509, 6.413, 11.85], [9.585, 5.311, 5.192], [3.593, 8.506, 13.44], [3.479, 6.85, 13.316], [4.741, 8.423, 7.447], [4.284, 4.405, 12.896], [8.198, 9.912, 11.598], [5.104, 2.772, 8.548], [8.53, 7.825, 12.656], [5.697, 9.625, 5.369], [1.774, 3.389, 7.903], [0.451, 5.618, 11.154], [5.662, 4.224, 6.434], [3.293, -0.07, 16.177], [3.788, 7.325, 8.202], [7.202, 8.78, 12.271], [4.692, 3.42, 23.215], [8.192, 8.673, 23.234], [6.442, 0.756, 22.119], [8.192, -0.359, 21.841], [2.942, 6.277, 20.032], [8.266, 0.972, 17.972], [6.443, 7.378, 23.603], [4.693, 2.167, 21.63], [8.195, 7.422, 21.648], [9.74, 5.578, 16.258], [4.73, 0.888, 18.185], [6.44, 4.567, 23.648], [6.438, -0.678, 23.655], [4.585, 3.706, 17.914], [6.536, 1.003, 19.941], [2.943, 4.937, 18.474], [4.696, 7.598, 19.481], [6.388, 4.974, 18.168], [6.389, 6.288, 19.971], [4.692, -0.36, 21.833], [9.991, 5.004, 18.189], [1.171, 2.407, 19.492], [4.691, 8.674, 23.23], [1.191, -0.359, 21.834], [1.192, 3.422, 23.221], [8.201, 2.436, 19.478], [4.694, 7.42, 21.647], [6.558, -0.188, 18.183], [8.19, 3.42, 23.219], [1.264, 3.783, 17.913], [2.942, -0.676, 23.651], [8.227, 3.755, 17.9], [9.92, 8.811, 19.847], [2.934, 3.524, 19.876], [2.943, 6.01, 22.128], [9.938, 2.128, 23.594], [9.952, 0.997, 19.977], [1.101, 1.004, 17.951], [4.71, 2.376, 19.531], [1.2, 7.638, 19.51], [9.945, 7.38, 23.604], [8.174, 7.669, 19.579], [9.961, 3.517, 19.718], [9.989, 6.286, 19.912], [8.192, 4.896, 21.835], [9.941, 0.759, 22.123], [2.989, 8.78, 19.609], [9.943, 6.011, 22.129], [2.944, 4.569, 23.648], [1.089, 9.014, 17.897], [6.408, 8.801, 19.535], [8.127, 6.272, 18.198], [2.856, 1.007, 19.92], [2.943, 2.128, 23.586], [1.187, 2.168, 21.637], [9.943, -0.677, 23.655], [2.942, 0.757, 22.117], [8.191, 2.168, 21.634], [4.599, 6.199, 18.069], [9.942, 4.568, 23.649], [1.193, 4.893, 21.834], [1.339, 6.278, 18.043], [1.192, 7.419, 21.647], [9.944, -0.3, 18.422], [1.192, 8.675, 23.23], [6.442, 6.011, 22.127], [6.44, 2.126, 23.588], [2.837, -0.217, 18.237], [6.43, 3.508, 19.674], [6.649, 5.356, 16.199], [4.693, 4.893, 21.83], [2.942, 7.381, 23.601], [8.774, 2.127, 10.739], [2.185, 9.182, 13.474], [4.622, 8.825, 17.57], [4.973, 2.414, 15.562], [9.246, 3.804, 11.968], [1.219, 0.87, 14.856], [5.304, 6.568, 11.408], [8.472, 3.415, 15.117], [8.332, 8.901, 17.764], [8.087, 6.912, 16.116], [1.252, 7.285, 15.46], [2.405, 0.324, 11.324], [5.206, 0.64, 10.071], [0.746, 8.053, 9.921]]}, "run_times": ["melt and quench of 2 cells with the learned potential PET-MAD, 64 runs (158 atoms): 3,027 to 5,849 s each on 4 vCPUs (AMD EPYC).", "r²SCAN relaxation, 123 runs (158 atoms): 144 to 1,060 s each on 16 vCPUs (AMD EPYC, Intel Xeon).", "HSE06 single point, 4 runs (158 atoms): 428 to 952 s each on 16 vCPUs (AMD EPYC, Intel Xeon)."]}